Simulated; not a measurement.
{"material": "amorphous SiO₂/largely crystalline HfO₂ with an oxide layer of 50% Dy and 50% In, at 3.6×10¹⁴ cations/cm²", "family": "thinner and thicker dipole layers between amorphous silica and largely crystalline hafnia", "design": {"dopant": "Dy", "codopant": "In", "share": 50, "cations": 4}, "added_cations_1e14_per_cm2": {"Dy": 1.81, "In": 1.81}, "method": "Learned potentials made this structure. NEP89 quenched the two films, and PET-MAD relaxed them, and then, with every mass set to 25 u, melted the middle of the stack at 5000 K, held it at 3200 K for 4.5 ps, cooled it to 1400 K in 9 ps and then to 100 K, and relaxed it. r²SCAN in our DFT code at 500 eV (PAW, Γ point, dipole correction) then relaxed it for up to 12 steps, towards 0.12 eV/Å. Atoms tagged 0 stayed where the potentials put them, and those tagged 2 moved as one body. The undoped stacks' and crystalline oxides' values were calculated beforehand in our DFT code, with the same PAW files. A threshold shift is the vacuum step of a blank, which is the same stack with a layer of HfO₂, less this stack's. The learned potential is poor for open 4f shells, so it melted Y in place of Dy, and only the DFT relaxation tells the two apart. There Dy is trivalent, with its 4f electrons held in the core, so their levels are left out of the gap. The blank's layer has as many cations as this one. What HSE06 adds to the blank is taken from a blank with eight. No cell was tested for whether bonds still join the silica to the hafnia.", "check_against_measurements": "At this dose the method failed its check. With La, Al and Y, mean shifts from the blank were 0.165 V off, where predicting no shift gives 0.166, though the three came out in the measured order. From the stack with no layer, which wasn't the check's zero, they were 0.05 V off. The measured values were interpolated or scaled from other doses, and the other elements and quantities are unchecked at this one. Measured with Dy alone, in other stacks: about −0.25 V from a 1 nm cap, of which an unknown share reached the interface (Van Elshocht et al., Journal of Vacuum Science and Technology B 27, 209, 2009). No measured shift was compared for In.", "limits": "There is no silicon channel, gate metal or fixed charge, and the layer was put at the interface by hand. The potentials have no explicit long-range electrostatics. PET-MAD's energies favour large dipoles more than r²SCAN's do, so it probably exaggerates differences between layers. The slab's free faces can set its gap. The melt's height is fixed by an assumed volume for each oxide, which the added thickness mostly repeats.", "note": "This is one small glass. Its step scatters from glass to glass by 0.6 to 1.2 V, depending on the layer, so only the mean of many is a prediction. A state's shares are as our DFT code divides it among the atoms, and another division would give other shares.", "caution": "Some of these results are doubtful; see the notes after them.", "zero_of_the_shifts": "The blank only adds HfO₂ to HfO₂, which should shift nothing, yet its vacuum step lies 0.21 ± 0.05 V from that of the stack with no layer, for an unknown cause. So the zero of these shifts is unsure by about that much, and those from the blank were mostly more negative than the measured ones. This layer's mean shift is negative from the blank and positive from the stack with no layer, so the calculation doesn't show which way it moves a threshold.", "threshold_shift_of_all_cells_V": {"mean": -0.118, "standard_error": 0.064, "cells": 128, "mean_from_the_stack_with_no_layer": 0.095}, "r2SCAN": {"vacuum_step_hafnia_less_silica_eV": -0.972, "slab_gap_eV": 3.719, "highest_filled_state_shares": {"O": 0.95, "Si": 0.0, "Hf": 0.05, "In": 0.0, "Dy": 0.0}, "lowest_empty_state_shares": {"O": 0.51, "Si": 0.05, "Hf": 0.07, "In": 0.36, "Dy": 0.01}, "threshold_shift_V": -0.419, "largest_force_left_eV_per_angstrom": 0.189, "dopants": {"Dy": {"effective_coordination_number": 5.01, "oxygen_bond_angstrom": 2.258, "share_of_its_oxygens_on_Si": 0.55, "share_of_its_oxygens_on_Hf": 0.64}, "In": {"effective_coordination_number": 4.31, "oxygen_bond_angstrom": 2.085, "share_of_its_oxygens_on_Si": 0.56, "share_of_its_oxygens_on_Hf": 0.78}}, "Si_O_Si_bridges": 40, "oxygens_on_one_Si": 16, "O_O_bonds": 0}, "structure_from_the_learned_potentials": {"cell_angstrom": [10.5, 10.5, 28.0], "elements": "O O O O O O O O O O Si O O Si O Si O Si Si Si O O Si O Si Si O O O O O O O O O Si Si Si Si O O O O Si Si Si Si O O O O O O Si O Si Si Si O Si Si O O O Si O O O O O O O O O Hf O O Hf O O O O Hf Hf O Hf Hf O O O O O O O Hf Hf Hf O O O Hf O O O O Hf O O O O O Hf Hf O O O O Hf O O O Hf Hf O O Hf Hf O O O Hf O Hf O O Hf Hf O Hf O Hf O O O O In O O Dy O Dy O In O", "tags": "1111110101100110011011001100011111101000000011001010110101000101010000002122121222221111211211111221122111122212122222112121221122222111112122111111111111", "positions_angstrom": [[1.929, 6.233, 11.735], [3.787, 5.902, 13.601], [8.66, 9.701, 10.433], [0.718, 0.38, 10.492], [9.979, 5.295, 11.209], [0.589, 5.028, 13.596], [4.453, 9.65, 6.867], [10.346, 2.55, 14.573], [8.537, 1.467, 6.418], [8.387, 7.13, 10.372], [3.427, 5.716, 12.019], [7.376, 3.233, 5.105], [0.946, 4.693, 7.107], [3.325, 2.691, 12.377], [5.832, 0.175, 10.71], [6.876, 3.673, 9.028], [5.668, 2.308, 6.63], [7.711, 8.444, 10.945], [1.236, 2.034, 10.387], [7.638, 4.477, 6.146], [7.603, 4.628, 10.113], [6.983, 2.117, 9.469], [7.037, 1.801, 5.89], [3.736, 7.984, 8.926], [0.095, 4.15, 14.861], [10.008, 10.153, 9.636], [4.227, 7.091, 6.519], [0.634, 2.072, 6.698], [2.06, 8.692, 7.0], [9.851, 9.923, 13.719], [3.557, 4.133, 11.736], [4.418, 6.433, 10.953], [9.048, 7.627, 14.886], [0.295, 2.63, 11.508], [10.315, 7.477, 12.625], [10.15, 5.696, 7.131], [9.278, 8.434, 13.452], [1.544, 3.213, 7.436], [5.978, 0.838, 9.277], [6.539, 0.26, 5.513], [0.088, 8.867, 8.833], [5.784, 6.479, 8.496], [7.687, 3.846, 7.644], [4.573, 2.698, 7.756], [4.577, 5.146, 14.822], [5.026, 7.28, 9.716], [0.469, 8.68, 7.25], [9.09, 5.178, 6.005], [6.14, 8.233, 10.474], [5.279, 3.87, 8.671], [7.86, 8.468, 12.579], [10.352, 9.984, 6.475], [2.69, 1.741, 11.188], [2.626, 9.37, 14.448], [9.738, 0.863, 8.605], [0.43, 6.006, 12.312], [5.798, 6.813, 6.888], [8.88, 5.647, 10.087], [4.536, 1.378, 8.712], [9.944, 0.983, 7.005], [3.575, 8.362, 7.337], [6.149, 5.235, 14.437], [6.461, 5.6, 6.059], [2.356, 2.557, 13.669], [6.073, 9.755, 6.73], [4.756, 1.99, 12.748], [9.519, 5.755, 8.624], [6.605, 8.215, 6.578], [3.15, 3.108, 7.095], [6.627, 10.364, 8.146], [1.504, 2.949, 9.024], [10.481, 7.232, 6.733], [4.579, 1.452, 21.078], [9.812, 0.28, 19.348], [1.077, 8.173, 22.467], [1.074, 9.427, 20.884], [4.237, 6.99, 18.392], [6.326, 5.589, 21.367], [4.524, 1.217, 16.253], [1.079, 6.702, 21.079], [6.325, 4.214, 22.837], [8.073, 9.429, 20.884], [9.826, 5.59, 21.367], [4.578, 2.922, 22.469], [1.069, 1.555, 17.102], [1.087, 4.838, 18.043], [7.599, 5.997, 15.523], [3.366, 3.057, 17.638], [8.076, 6.704, 21.077], [6.547, 7.681, 15.803], [2.939, 0.609, 19.181], [1.08, 4.176, 20.887], [6.248, 5.488, 19.338], [7.233, 8.328, 18.53], [5.394, 8.4, 19.154], [1.082, 0.113, 18.425], [2.524, 2.278, 15.854], [2.828, 1.774, 22.895], [2.826, 4.215, 22.845], [4.289, 3.538, 14.993], [7.838, 4.016, 18.675], [9.822, 1.775, 22.894], [2.828, 7.025, 22.895], [6.174, 0.215, 19.238], [7.441, 2.362, 14.906], [5.836, 9.438, 15.876], [5.784, 3.037, 18.581], [6.326, 9.465, 22.842], [8.077, 1.457, 21.068], [4.577, 6.704, 21.075], [3.942, 8.777, 15.248], [9.824, 0.339, 21.368], [4.588, 4.786, 18.387], [6.325, 7.023, 22.894], [9.826, 7.025, 22.893], [4.583, 9.428, 20.882], [4.574, 4.177, 20.886], [2.826, 0.339, 21.367], [2.718, 5.155, 19.15], [1.811, 9.005, 17.556], [1.076, 1.452, 21.084], [4.627, 1.421, 18.304], [4.578, 8.173, 22.467], [2.116, 0.345, 14.932], [2.827, 9.466, 22.836], [8.076, 2.923, 22.463], [5.641, 1.971, 14.649], [7.145, 4.994, 17.093], [8.077, 4.181, 20.881], [6.331, 1.772, 22.892], [8.076, 8.174, 22.468], [9.825, 4.217, 22.838], [6.329, 0.337, 21.366], [1.25, 6.575, 17.158], [7.234, 0.106, 16.71], [3.13, 7.67, 16.842], [8.065, 10.11, 18.529], [5.786, 10.466, 14.104], [1.076, 2.925, 22.471], [9.336, 4.89, 15.504], [2.827, 5.587, 21.372], [9.822, 9.466, 22.839], [9.78, 4.949, 18.854], [8.505, 2.325, 17.945], [2.955, 9.533, 12.859], [0.08, 8.194, 16.255], [1.286, 4.039, 16.057], [9.728, 9.837, 17.121], [9.009, 1.448, 16.068], [1.664, 8.148, 14.933], [0.66, 1.116, 13.059], [4.089, 5.749, 16.272], [4.708, 10.368, 12.275], [4.623, 9.332, 17.595]]}, "structure_after_r2SCAN": {"cell_angstrom": [10.5, 10.5, 28.0], "elements": "O O O O O O O O O O Si O O Si O Si O Si Si Si O O Si O Si Si O O O O O O O O O Si Si Si Si O O O O Si Si Si Si O O O O O O Si O Si Si Si O Si Si O O O Si O O O O O O O O O Hf O O Hf O O O O Hf Hf O Hf Hf O O O O O O O Hf Hf Hf O O O Hf O O O O Hf O O O O O Hf Hf O O O O Hf O O O Hf Hf O O Hf Hf O O O Hf O Hf O O Hf Hf O Hf O Hf O O O O In O O Dy O Dy O In O", "tags": "1111110101100110011011001100011111101000000011001010110101000101010000002122121222221111211211111221122111122212122222112121221122222111112122111111111111", "positions_angstrom": [[1.833, 6.598, 11.573], [3.559, 6.161, 13.519], [8.644, 9.745, 10.381], [0.731, 0.405, 10.473], [9.928, 5.429, 11.207], [0.625, 5.3, 13.493], [4.453, 9.65, 6.867], [10.147, 2.826, 14.416], [8.537, 1.467, 6.418], [8.296, 7.178, 10.296], [3.271, 5.965, 11.93], [7.376, 3.233, 5.105], [0.946, 4.693, 7.107], [3.15, 2.967, 12.333], [5.774, 0.238, 10.738], [6.876, 3.673, 9.028], [5.668, 2.308, 6.63], [7.649, 8.516, 10.853], [1.18, 2.059, 10.355], [7.638, 4.477, 6.146], [7.592, 4.64, 10.108], [6.992, 2.114, 9.451], [7.037, 1.801, 5.89], [3.736, 7.984, 8.926], [-0.098, 4.439, 14.667], [10.024, 10.161, 9.634], [4.227, 7.091, 6.519], [0.634, 2.072, 6.698], [2.06, 8.692, 7.0], [9.684, 10.153, 13.544], [3.216, 4.386, 11.624], [4.433, 6.537, 10.965], [8.92, 7.907, 14.744], [0.163, 2.694, 11.378], [10.204, 7.713, 12.496], [10.15, 5.696, 7.131], [9.155, 8.662, 13.308], [1.544, 3.213, 7.436], [5.978, 0.838, 9.277], [6.539, 0.26, 5.513], [0.088, 8.867, 8.833], [5.784, 6.479, 8.496], [7.687, 3.846, 7.644], [4.573, 2.698, 7.756], [4.356, 5.436, 14.742], [5.031, 7.32, 9.69], [0.469, 8.68, 7.25], [9.09, 5.178, 6.005], [6.116, 8.347, 10.323], [5.279, 3.87, 8.671], [7.728, 8.571, 12.48], [10.352, 9.984, 6.475], [2.626, 1.891, 11.195], [2.395, 9.724, 14.343], [9.738, 0.863, 8.605], [0.375, 6.268, 12.215], [5.798, 6.813, 6.888], [8.834, 5.703, 10.066], [4.536, 1.378, 8.712], [9.944, 0.983, 7.005], [3.575, 8.362, 7.337], [5.913, 5.457, 14.339], [6.461, 5.6, 6.059], [2.185, 2.808, 13.615], [6.073, 9.755, 6.73], [4.638, 2.401, 12.685], [9.519, 5.755, 8.624], [6.605, 8.215, 6.578], [3.15, 3.108, 7.095], [6.627, 10.364, 8.146], [1.504, 2.949, 9.024], [10.481, 7.232, 6.733], [4.198, 1.972, 20.828], [9.392, 0.884, 19.086], [0.696, 8.694, 22.218], [0.693, 9.948, 20.634], [3.546, 7.282, 18.346], [5.944, 6.109, 21.117], [4.329, 1.539, 16.265], [0.698, 7.222, 20.83], [5.944, 4.734, 22.587], [7.692, 9.95, 20.635], [9.445, 6.111, 21.117], [4.197, 3.442, 22.219], [0.755, 1.863, 16.983], [0.576, 5.187, 17.958], [7.425, 6.402, 15.185], [3.099, 3.45, 17.518], [7.695, 7.225, 20.827], [6.374, 8.115, 15.339], [2.612, 1.034, 18.97], [0.699, 4.696, 20.638], [5.745, 6.277, 19.066], [6.838, 8.644, 18.301], [5.026, 8.405, 19.012], [0.732, 0.424, 18.313], [2.242, 2.602, 15.78], [2.447, 2.294, 22.645], [2.445, 4.735, 22.596], [4.024, 3.852, 14.979], [7.564, 4.674, 18.456], [9.441, 2.296, 22.645], [2.447, 7.546, 22.645], [5.932, 0.806, 18.993], [7.22, 2.747, 14.952], [5.616, 9.777, 15.785], [5.576, 3.668, 18.354], [5.945, 9.986, 22.593], [7.696, 1.977, 20.819], [4.196, 7.224, 20.826], [3.736, 9.13, 15.056], [9.443, 0.86, 21.118], [4.112, 5.221, 18.203], [5.944, 7.543, 22.644], [9.445, 7.545, 22.643], [4.202, 9.949, 20.632], [4.193, 4.697, 20.636], [2.445, 0.86, 21.117], [2.244, 5.417, 18.961], [1.531, 9.348, 17.435], [0.694, 1.972, 20.834], [4.357, 1.954, 18.258], [4.197, 8.694, 22.217], [1.874, 0.654, 14.922], [2.446, 9.987, 22.586], [7.695, 3.444, 22.214], [5.442, 2.334, 14.641], [7.183, 5.852, 16.971], [7.696, 4.702, 20.632], [5.95, 2.293, 22.642], [7.695, 8.694, 22.218], [9.444, 4.737, 22.589], [5.948, 0.857, 21.117], [0.915, 6.853, 16.998], [7.062, 0.505, 16.575], [2.823, 8.054, 16.638], [7.727, 10.356, 18.376], [5.539, 10.865, 14.047], [0.695, 3.445, 22.222], [9.057, 5.187, 15.054], [2.446, 6.107, 21.122], [9.44, 9.987, 22.59], [9.397, 5.735, 18.884], [8.688, 3.364, 17.616], [2.647, 9.999, 12.764], [-0.178, 8.47, 16.183], [0.958, 4.336, 15.969], [9.472, 10.061, 17.109], [8.857, 1.911, 16.067], [1.436, 8.501, 14.843], [0.496, 1.315, 13.019], [3.916, 6.122, 16.175], [4.472, 10.773, 12.212], [4.371, 9.376, 17.412]]}, "notes_on_the_results": {"known_limit": "Where our DFT code holds a lanthanide's 4f shell in the core, it uses pslibrary's PAW files with an added f projector. That projector was set by agreement with VASP, so a repeat in VASP isn't wholly independent. "}, "run_times": ["melt and quench of 2 cells with the learned potential PET-MAD, 64 runs (154 atoms): 1,740 to 5,097 s each on 4 vCPUs (AMD EPYC, Intel Xeon).", "r²SCAN relaxation in our DFT code, 128 runs (154 atoms): 79 to 1,364 s each on 16 vCPUs (AMD EPYC, Intel Xeon).", "HSE06 single point in our DFT code, 4 runs (154 atoms): 399 to 471 s each on 16 vCPUs (AMD EPYC)."]}